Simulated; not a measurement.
{"formula": "La3AgSiS7", "space_group": "P6_3", "property": "point defect", "of": {"defect": "Ag vacancy"}, "method": {"name": "DD-RSH-CAM supercell at one k-point, with the atoms held where r²SCAN left them after a search in PBEsol, and corrected for its size", "program": "VASP 6.6.1, with our DFT code for the band gap and the permittivities, and pydefect 0.10.1 for the correction"}, "notes": ["Charges from +3 to −1 were calculated, in a supercell of 48 atoms whose images lie 10.5 Å apart. There, at one mean-value k-point, away from Γ, VASP relaxed 17 defect structures with PBEsol, and then, with r²SCAN, the best at each charge that the defect held. A relaxation stops, often at its first step in the second functional, once it is predicted to gain under 4 meV more in the first or 8 meV in the second, and that gain is counted. One that runs out of steps may have up to 50 meV left. The size correction (after Kumagai and Oba) uses a static permittivity of 14.9 to 15.6 by axis.", "Each charge's spin was chosen at a k-point that splits degenerate levels, and in PBEsol unless another came close there, so a higher one may be the true one. Only the nearest neighbours are listed, so longer bonds may be left out.", "The remaining notes are on the crystal's structure and ground state.", "r²SCAN puts Cu's and Ag's filled d levels too high, so such a compound's gap is typically 0.6 to 1.1 eV too narrow, and can close."], "caution": "Some of these results are doubtful; see the notes after them.", "structure": {"cell": {"a": 10.497, "c": 5.817}, "sites": [["Ag", "2a", 0, 0, 0], ["La", "6c", 0.121, 0.3596, 0.0363], ["Si", "2b", "1/3", "2/3", 0.6251], ["S", "2b", "1/3", "2/3", 0.2638], ["S", "6c", 0.0868, 0.2637, 0.5243], ["S", "6c", 0.1194, 0.5935, 0.7659]], "relaxed_in": "r²SCAN", "starting_structure": "a measured one from the Crystallography Open Database"}, "values": {"host_band_gap_eV": 3.09, "stable_charges": [2, 1, 0, -1], "transition_levels": [{"charges": "+2/+1", "above_valence_band_eV": 0.15, "below_conduction_band_eV": 2.94}, {"charges": "+1/0", "above_valence_band_eV": 0.61, "below_conduction_band_eV": 2.48}, {"charges": "0/-1", "above_valence_band_eV": 0.94, "below_conduction_band_eV": 2.15}]}, "ground_state": {"method": "r²SCAN", "program": "our DFT code", "energy_above_hull_meV_per_atom": 0, "magnetic_order": "none"}, "notes_on_the_results": {"notes": ["VASP then ran DD-RSH-CAM on six of the defect's structures and on the perfect cell, with the atoms held. Those are the states that were stable in r²SCAN or might become so, and the hybrid hasn't tested any other charge. The valence-band top is the perfect cell's highest level, moved by r²SCAN's step from its k-point to the true top, and the gap of 3.1 eV is DD-RSH-CAM's by our DFT code. DD-RSH-CAM's share of exact exchange falls from 100% at short range to 15% at long range, which is the inverse of the crystal's electronic permittivity, and is half way between at 0.4 Å.", "As the Fermi level rises through the gap, the defect's charge goes from +2 to +1, then 0, then −1. (+2/+1) lies 0.15 eV above the valence-band top and 2.94 eV below the conduction-band bottom. (+1/0) lies 0.61 eV above the valence-band top and 2.48 eV below the conduction-band bottom. (0/−1) lies 0.94 eV above the valence-band top and 2.15 eV below the conduction-band bottom.", "Counting from the valence-band top, the study from r²SCAN's energies, in HSE06's gap of 2.8 eV, has (+2/+1) at 0.16 eV; (+1/0) at 0.57 eV; (0/−1) at 0.86 eV. That puts (+2/+1) 2.64 eV, (+1/0) 2.22 eV and (0/−1) 1.94 eV below HSE06's conduction-band bottom.", "At a charge of −1, its 3 nearest S (at first 2.45 Å away) move about 0.1 Å inwards, and its 2 nearest Ag (at first 2.91 Å away) move about 0.1 Å inwards. At a charge of 0, with one unpaired electron and 61% of the atoms' spin on one Ag and two S, one Ag atom nearby moves 1.3 Å, to lie between two empty sites, and then has 6 S at 2.57 to 2.79 Å. At a charge of +1, with two unpaired electrons and 87% of the atoms' spin on one Ag and six S, one Ag atom nearby moves 1.3 Å, to lie between two empty sites, and then has 6 S at 2.62 to 2.68 Å. At a charge of +2, with three unpaired electrons, one Ag atom nearby moves 1.5 Å, to lie between two empty sites, and then has 6 S at 2.56 to 2.83 Å, while one other Ag atom moves 1.2 Å towards the site.", "Much of the conduction-band bottom lies on La, whose 4f levels r²SCAN misplaces, so the defect's levels are less sure than usual. That near the valence-band top, and at so high a charge, (+2/+1) may not lie in the gap at all, given the error of the correction for the cell's size.", "In r²SCAN another spin lay about as low at a charge of +2. The hybrid wasn't run with that spin, so such a charge may be more stable than it seems here."], "on_the_method": {"known_error": "This sort of defect wasn't checked systematically, but donors' levels deeper than 0.1 eV were 0.4 eV from measured ones on average, and anion vacancies' 0.2 eV."}}, "run_times": {"this_property": ["Our DFT code, r²SCAN DFPT permittivity and Born charges with their ground state (24 atoms, 45 k-points, further k-points of its own for the field's response): 58 s on 16 vCPUs (AMD EPYC).", "Our DFT code, RPA@r²SCAN dielectric matrix at one q-point with its ground state (24 atoms, 2 k-points, 2,316 empty bands, 100 eV screening cutoff): 1.7 min on 16 vCPUs (AMD EPYC).", "Our DFT code, DD-RSH-CAM single point (24 atoms, 36 k-points): 2.3 min on 32 vCPUs (AMD EPYC).", "Our DFT code, DD-RSH-CAM's screened stand-in single point with band energies (24 atoms, 36 k-points, bands at 2 k-points): 2.3 min on 32 vCPUs (AMD EPYC).", "Our DFT code, r²SCAN single point (24 atoms, 36 k-points): 22 s on 4 vCPUs (AMD EPYC).", "Our DFT code, HSE06 single point with band energies (24 atoms, 36 k-points, bands at 2 k-points): 3.0 min on 32 vCPUs (AMD EPYC).", "Our DFT code, r²SCAN single point with band energies (24 atoms, 45 k-points, bands at 4 k-points): 31 s on 4 vCPUs (AMD EPYC).", "Our DFT code, r²SCAN DFPT Γ-point phonons, permittivity and Born charges with their ground state (24 atoms, 45 k-points, further k-points of its own for the field's response): 2.6 min on 16 vCPUs (AMD EPYC).", "pydefect, finite-size charge corrections, 26 runs: 2 to 4 s each on 4 vCPUs, summing to 61 s.", "Its runs, timed or not, include those on the perfect crystal, and the semilocal search for the defect's structures."]}}